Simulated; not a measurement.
{"formula": "C8H20N2O10", "space_group": "P2_1/c", "property": "refractive index and optical absorption", "method": {"name": "r²SCAN+rVV10 by independent particles, moved to HSE06's gap, without excitons, local fields, phonons or spin–orbit coupling", "program": "dft", "known_error": "In our tests on three crystals of molecules or rare-gas atoms the refractive index was 6 to 9% too high, partly because their relaxed cells are denser than the measured ones."}, "notes": ["The onsets rest on HSE06's gap, which is too narrow in such crystals, and leave out excitons, which lower a real edge and so take back much of that error, or reverse it. In our two tests, that gap lay 0.3 and 0.4 eV above the measured edge of absorption.", "Coordinates of k are in the reciprocal axes of the conventional cell.", "The remaining notes are on the crystal's structure and ground state.", "In a crystal of molecules, the gap in r²SCAN+rVV10 was typically 35 to 45% narrower than by G₀W₀ in our tests."], "structure": {"cell": {"a": 4.843, "b": 11.035, "c": 12.811, "beta": 106.8}, "sites": [["C", "4e", 0.0166, 0.152, 0.3956], ["C", "4e", 0.0951, 0.5268, 0.4663], ["C", "4e", 0.3956, 0.1719, 0.729], ["C", "4e", 0.4674, 0.7117, 0.8568], ["H", "4e", 0.0194, 0.1277, 0.3132], ["H", "4e", 0.0522, 0.2496, 0.4073], ["H", "4e", 0.1902, 0.102, 0.4531], ["H", "4e", 0.162, 0.182, 0.6974], ["H", "4e", 0.2649, 0.6347, 0.0197], ["H", "4e", 0.3426, 0.017, 0.8094], ["H", "4e", 0.318, 0.5352, 0.6975], ["H", "4e", 0.4238, 0.6479, 0.4492], ["H", "4e", 0.4169, 0.5108, 0.1913], ["H", "4e", 0.4733, 0.2295, 0.801], ["O", "4e", 0.051, 0.0076, 0.87], ["O", "4e", 0.2588, 0.6183, 0.0941], ["O", "4e", 0.2843, 0.6022, 0.5159], ["O", "4e", 0.3033, 0.6444, 0.8875], ["O", "4e", 0.4585, 0.1798, 0.1079], ["N", "4e", 0.4656, 0.0448, 0.7597]], "relaxed_in": "r²SCAN+rVV10", "starting_structure": "a measured one from the Crystallography Open Database"}, "values": {"refractive_index_at_long_wavelengths": 1.55, "electronic_permittivity": 2.4, "refractive_index_at_589_nm": 1.56, "refractive_index_at_589_nm_by_polarisation": {"at 38° from a": 1.54, "along b": 1.56, "at 21° from c": 1.59}, "birefringence_at_long_wavelengths": 0.054, "birefringence_at_589_nm": 0.055, "abbe_number": 64, "onset_of_direct_absorption_at_1_per_μm_eV": 5.61, "onset_above_band_gap_eV": 0.03, "onset_of_direct_absorption_at_10_per_μm_eV": 6.88, "direct_absorption_at_589_nm_per_μm": 0, "efficiency_of_an_ideal_solar_cell_0.5_μm_thick_by_direct_absorption_percent": 0.0}, "ground_state": {"method": "r²SCAN+rVV10", "program": "dft", "energy_above_hull_meV_per_atom": 130, "magnetic_order": "none"}, "notes_on_the_results": {"notes": ["Every transition is moved up by 1.34 eV, which makes the least direct gap 5.58 eV, as in HSE06. That is also its band gap.", "The transition across r²SCAN+rVV10's least direct gap, at the zone-boundary point k = (0.5, 0, 0), is forbidden or nearly so: its Kane energy 2|p|²/m is under 0.01 eV. The first transition at that point whose mean Kane energy is 1 eV or more lies 1.44 eV higher.", "Some polarisation reaches 1 per μm at 5.59 eV, and each has done so by 6.16 eV. But they don't all reach it at once until 6.40 eV.", "Up to 13 eV, the mean ε₂, smoothed by 0.1 eV, has peaks of 2.1 at 7.0 eV, 2.1 at 8.4 eV and 2.0 at 10.4 eV.", "The remaining notes are on the crystal's structure and ground state.", "Its volume ends 7% smaller than in the measured structure from which it began. The calculation leaves out thermal and zero-point expansion."]}, "run_times": {"this_property": ["HSE06 single point with band energies (80 atoms, 8 k-points, bands at 6 k-points): 41 s on 32 vCPUs (Intel Xeon).", "r²SCAN+rVV10 single point with independent-particle optics (80 atoms, 36 k-points, 18-point k-mesh for the optics, 295 bands, k·p interpolation between the k-points): 35 s on 16 vCPUs (AMD EPYC).", "r²SCAN+rVV10 single point with independent-particle optics (80 atoms, 36 k-points, 1 k-point for the optics, 114 empty bands): 41 s on 16 vCPUs (Intel Xeon).", "Together these used 42 vCPU-minutes."]}}